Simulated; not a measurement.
{"formula": "MgIrZnSi", "space_group": "P6_3mc", "property": "optical response and colour of a metal", "method": {"name": "r²SCAN", "program": "dft", "known_error": "In our tests on 21 metals, its reflectance near 633 nm missed the measured one by 4 percentage points in the median, but by 19 to 28 in copper, TiN and AuAl₂, and in an earlier test by 38 in VN."}, "notes": ["The spectrum is that of independent particles, without local fields or spin–orbit coupling. The free electrons' damping isn't calculated, but taken as 0.1 eV. The transitions between bands are smeared by 0.1 eV, and their lifetimes, which would smooth peaks and dips, are left out.", "The lowest plasmon is taken as the first energy at which ε₁ rises through zero with an ε₂ under 2, or under 5 if that zero is sharp. The strongest peak of energy loss can lie far higher. Over 8 eV ε₁ often grazes zero, so the plasmon can be many eV wide, and another zero could have counted. Its energy hasn't been tested against measurement."], "values": {"unscreened_plasma_energy_of_free_electrons_eV": 5.43, "least_unscreened_plasma_energy_over_polarisations_eV": 1.76, "polarisation_of_plasmon_and_onset": "across c", "lowest_plasmon_eV": 18.03, "interband_onset_eV": null, "reflectance_percent": {"450 nm": 50, "550 nm": 45, "633 nm": 46, "650 nm": 45}, "permittivity_at_633_nm": {"ε1": 4.9, "ε2": 12}, "dip_in_reflectance": {"wavelength_nm": 530, "reflectance_percent": 45}, "interband_ε2": {"0.5 eV": 5.9, "0.75 eV": 9.3, "1 eV": 6.3, "1.25 eV": 8.5, "1.5 eV": 12, "2 eV": 12, "3 eV": 12, "5 eV": 10}, "colour_CIELAB": {"L*": 73, "a*": 3, "b*": -4, "C*": 5}, "sunlight_absorbed_by_an_opaque_piece_percent": 49, "daylight_through_a_10_nm_film_percent": 31, "width_of_hyperbolic_range_eV": 0.61, "absorption_of_a_small_sphere_in_water_um2_per_um3": {"400 to 700 nm": 13, "700 to 1350 nm": 5.5}, "mean_interband_ε2_from_800_to_2500_nm": 8.7}, "structure": {"cell": {"a": 4.101, "c": 8.492}, "sites": [["Mg", "2b", "1/3", "2/3", 0], ["Ir", "2b", "1/3", "2/3", 0.3255], ["Zn", "2b", "1/3", "2/3", 0.6554], ["Si", "2a", 0, 0, 0.3139]], "relaxed_in": "r²SCAN", "starting_structure": "a calculated one from the Open Quantum Materials Database"}, "ground_state": {"method": "r²SCAN", "program": "dft", "energy_above_hull_meV_per_atom": 0, "magnetic_order": "none"}, "notes_on_the_results": {"notes": ["A reflectance is a flat surface's at normal incidence, and the colour is that of its mirror reflection in daylight. They and ε are means over polarisations. The film is free-standing, and the sunlight is AM1.5G. The sphere is far smaller than the wavelength, and a value for a range is a mean over photon energy. The dip is the lowest clear local minimum from 390 to 750 nm, and its place is only rough.", "The crystal is so anisotropic that the film is calculated from the whole tensor of ε, and not from its mean. The film's value is the daylight that passes through flat grains which are much wider than the wavelength, averaged over all their orientations, for unpolarised light that falls face on. A single crystal 10 nm thick would pass 27 to 36%, depending on its orientation. A film whose grains are far smaller than its thickness would pass 32%, by Bruggeman's effective medium. We haven't tested either model of the grains against a measured film, and grains of a size between them can give a value outside both.", "The free electrons' plasma energy is 5.43 eV (6.5 across c and 1.8 along c). The plasmon is given for light polarised across c, where the crystal conducts best. That polarisation's ε₁ first rises through zero at 2.30 eV, but with an ε₂ of 14 that is too damped to count as a plasmon. The lowest zero that is sharp, or has little loss, is the plasmon at 18.03 eV.", "Up to 8 eV, the mean ε₂ of the transitions between bands has local peaks of 9.3 at 0.7 eV, 18 at 2.8 eV, 12 at 4.3 eV and 8.5 at 7.2 eV. For light polarised across c, the ε₂ of the transitions between bands is already over 1 at 0.3 eV, the lowest energy that is looked at, so no onset is given. A clear window, in which it stays under 1 just above the plasmon, is looked for only where the plasmon lies under 5 eV.", "At 633 nm, by axis, ε is −0.27 + 16i across c and 15 + 2.9i along c. Depending on the polarisation, it reflects 51% across c and 36% along c, a contrast of 15 points.", "Between 0.5 and 5 eV, a small sphere of it in water absorbs with its most prominent peak at 3.64 eV, where its cross-section for each volume is 41 μm² per μm³ and ε is −0.50 + 5.8i for the polarisation that absorbs most. The sphere's plasmon needs ε₁ near −3.5 and a small ε₂.", "From 0.53 eV to 1.14 eV the crystal is hyperbolic: ε₁ is negative for one polarisation and positive for another, and in both larger in size than ε₂. The loss matters least at 0.60 eV, where ε is −90 + 32i across c and 5.1 + 1.8i along c. Its lower end is set by the positive ε₁, and just beyond it ε is 2.1 + 2.3i along c. Its upper end is set by the negative ε₁, and just beyond it ε is −12 + 12i across c."]}, "run_times": {"this_property": ["r²SCAN single point with independent-particle optics (8 atoms, 605 k-points, 92 bands, k·p interpolation between the k-points): 55 s on 4 vCPUs (AMD EPYC)."]}}